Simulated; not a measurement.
{"formula": "Ge2IBr3", "space_group": "C2/m", "property": "spin–orbit splittings at the band edges", "method": {"name": "r²SCAN with spin–orbit coupling", "program": "dft", "known_error": "In our tests on 11 semiconductors with no atom heavier than tellurium, r²SCAN's split-off energies were typically 5% under the measured ones (in Carrier and Wei, arXiv:cond-mat/0403409), while its gaps are usually too narrow, and its spin splittings have had only one test against measurement (Sakano et al., arXiv:1205.3005)."}, "notes": ["The bands, and so the gap, were made self-consistent with spin–orbit coupling, with no atom moved.", "The crystal has an inversion, which with time reversal keeps every level twofold, so no band's spins are split.", "Coordinates of k are in the reciprocal axes of the conventional cell.", "The remaining notes are on the crystal's structure and ground state.", "The gap of a halide in r²SCAN+rVV10 is typically 25 to 35% too narrow, by our tests."], "structure": {"cell": {"a": 17.557, "b": 4.058, "c": 14.27, "beta": 131.95}, "sites": [["Ge", "4i", 0.2458, 0, 0.3764], ["Ge", "4i", 0.2344, 0, 0.8669], ["I", "4i", 0.3832, 0, 0.8142], ["Br", "4i", 0.1308, 0, 0.9425], ["Br", "4i", 0.1282, 0, 0.4271], ["Br", "4i", 0.3809, 0, 0.3044]], "relaxed_in": "r²SCAN+rVV10", "starting_structure": "a calculated one from the Alexandria database"}, "values": {"r²SCAN_gap_without_the_coupling_eV": 2.3, "r²SCAN_gap_with_the_coupling_eV": 2.21, "valence_top_at": "near k = (0.97, 0.1, −0.99)", "conduction_bottom_at": "zone-boundary point k = (1, 0, −1)", "valence_spin_splitting_meV": 0, "valence_spin_splitting_coefficient_α_eV_Å": 0, "conduction_spin_splitting_meV": 0, "conduction_spin_splitting_coefficient_α_eV_Å": 0}, "ground_state": {"method": "r²SCAN+rVV10", "program": "dft", "energy_above_hull_meV_per_atom": 17, "magnetic_order": "none"}, "notes_on_the_results": {"notes": ["Without the coupling, neither edge is a threefold level that lies clear of the other bands, so no split-off energy is given."]}, "run_times": {"this_property": ["r²SCAN single point, 2 runs (12 atoms): 9 s (36 k-points) and 19 s (108 k-points) on 4 vCPUs (Intel Xeon).", "r²SCAN single point with band energies, 2 runs (12 atoms, 36 k-points): 7 s (bands at 64 k-points) and 11 s (bands at 40 k-points) on 16 vCPUs.", "r²SCAN single point with band energies (12 atoms, 36 k-points, bands at 15 k-points): 14 s on 4 vCPUs (Intel Xeon).", "r²SCAN+SOC single point with band energies (12 atoms, 36 k-points, with a search for the band edges over many further k-points): 10 s on 16 vCPUs (AMD EPYC).", "Together these used 10 vCPU-minutes."]}}